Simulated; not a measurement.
{"formula": "Fe2SnBr6Cl2", "space_group": "P-3", "property": "band gap", "method": {"name": "HSE06, without phonons or spin–orbit coupling, but for the values that name the coupling", "program": "dft", "known_error": "In our tests on 44 magnetic insulators of 3d metals, HSE06 missed the measured gap, mostly an edge of absorption, by 0.7 eV on average, and was usually too wide."}, "notes": ["HSE06's band edges were sought on its k-mesh, at points where the ground state's bands lie at or near their edges, and where its own levels pointed to a narrower gap. So a place that symmetry doesn't fix is usually taken from those bands, and is only rough.", "That is with the moments along c, and is only an estimate, since a magnet's band edges may be other states in the two methods.", "Coordinates of k are in the reciprocal axes of the conventional cell.", "The remaining notes are on the crystal's structure and ground state.", "r²SCAN+U+rVV10 can choose the wrong magnetic order, or give one to a crystal that really has none."], "values": {"band_gap_eV": 2.12, "gap_type": "indirect", "valence_top_at": "near k = (0.17, 0, 0.5)", "conduction_bottom_at": "H", "least_direct_gap_eV": 2.26, "least_direct_gap_at": "near k = (0.43, −0.17, 0.33)", "band_gap_with_spin_orbit_eV": 2.04, "sizes_of_the_largest_moments_within_atomic_spheres_μB": {"Fe": 3.83, "Cl": 0.2, "Br": 0.11}}, "structure": {"cell": {"a": 6.802, "c": 9.441}, "sites": [["Fe", "2d", "1/3", "2/3", 0.2691], ["Sn", "1a", 0, 0, 0], ["Br", "6g", -0.0061, 0.3485, 0.1821], ["Cl", "2d", "1/3", "2/3", 0.4959]], "relaxed_in": "r²SCAN+U+rVV10 (U = 2.5 eV on Fe)", "starting_structure": "a calculated one from the Alexandria database"}, "ground_state": {"method": "r²SCAN+U+rVV10", "program": "dft", "energy_above_hull_meV_per_atom": 173, "band_gap_eV": 1.51, "band_gap_with_spin_orbit_eV": 1.43, "magnetic_order": "antiferromagnetic"}, "notes_on_the_results": {"notes": ["The gap with spin–orbit coupling is HSE06's, less the 0.08 eV that the coupling takes from the gap in r²SCAN+U+rVV10 on this structure."]}, "run_times": {"this_property": ["HSE06 single point with band energies (11 atoms, 18 k-points, bands at 5 k-points, spin-polarised): 64 s on 16 vCPUs (Intel Xeon)."]}}